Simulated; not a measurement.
{"formula": "YCuSb2", "space_group": "P4/nmm", "property": "vacancy", "of": {"defect": "Y vacancy", "charge": 0}, "method": {"name": "r²SCAN supercell, relaxed in a fixed cell", "program": "dft", "known_error": "In 25 pure metals the vacancy's energy was 0.3 eV from the measured one on average and up to 1.1 eV off; no alloy or metallic compound was checked, and of magnetic compounds only two oxides, whose O vacancies were 0.3 and 0.9 eV too high."}, "notes": ["It is in a supercell of 48 atoms that repeats every 9.5 Å.", "In the compound the chemical potential of Y is at most its element's, and wherever it is lower, the vacancy costs less by as much.", "The values leave out spin–orbit coupling."], "caution": "Some of these results are doubtful; see the notes after them.", "values": {"formation_energy_with_its_atom_put_in_its_element_eV": 3.86, "the_same_with_no_atom_moved_eV": 3.96, "element_as": "hcp Y (space group P6_3/mmc, ferromagnetic in r²SCAN, unlike the real metal; the moments lower that metal by about 40 meV per Y atom)", "change_of_net_moment_muB": 0.0}, "structure": {"origin_choice": 2, "cell": {"a": 4.256, "c": 10.103}, "sites": [["Y", "2c", 0.25, 0.25, 0.2523], ["Cu", "2a", 0.75, 0.25, 0], ["Sb", "2b", 0.75, 0.25, 0.5], ["Sb", "2c", 0.25, 0.25, 0.8426]], "relaxed_in": "r²SCAN", "starting_structure": "a calculated one from the Materials Project"}, "ground_state": {"method": "r²SCAN", "program": "dft", "energy_above_hull_meV_per_atom": 0, "magnetic_order": "none"}, "notes_on_the_results": {"notes": ["The energy with no atom moved is rough, since it adds the gain by relaxing as found on the relaxation's coarser k-points.", "Relaxing moves the nearest atoms: 8 Sb by 0.05 Å inwards; 4 Cu by 0.02 Å inwards on average.", "The final run's finer k-points raised the vacancy's energy by 0.08 eV, which is included. A learned potential (PET-OMat) gave DFT its first guess, and found no other low minimum by pushing the atoms around this vacancy."]}, "run_times": {"this_property": ["The learned potential PET-OMat, relaxations of a supercell with a vacancy (47 atoms, 1 defect position): 26 s on 16 vCPUs (Intel Xeon).", "r²SCAN relaxation in a fixed cell, 2 runs (18 k-points): 64 s (48 atoms, 4 steps) and 1.7 min (47 atoms, 5 steps) on 16 vCPUs (AMD EPYC).", "r²SCAN single point, 4 runs (47 atoms): from 21 s (18 k-points) to 4.6 min (150 k-points) on 16 vCPUs (AMD EPYC), summing to 7.8 min.", "r²SCAN single point, 2 runs (8 atoms): 19 s (108 k-points) and 1.8 min (900 k-points) on 4 vCPUs (AMD EPYC).", "Together these used 3.1 vCPU-hours.", "Its runs, timed or not, include those on the perfect crystal, but not any shared ones behind its element's energy."]}}